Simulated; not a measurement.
{"formula": "ZrFeB4", "space_group": "Pbam", "property": "electric field gradients and quadrupole couplings", "method": {"name": "r²SCAN", "program": "dft", "known_error": "In our tests on 74 crystals, none a known magnet or with a U, 83 quadrupole couplings lay typically 10% from the measured ones, but small ones can be far off, and in four salts with nearly degenerate d orbitals Fe's Mössbauer splittings were mostly 1.6 to 3 times too large."}, "notes": ["The gradients are for atoms at rest. Vzz is the tensor's principal value of largest size. A coupling is the size of eQVzz/h, for the isotope's tabulated quadrupole moment Q (Stone, IAEA, INDC(NDS)-0833, 2021). A site's number counts its element's sites in the structure's order.", "The gradients are those of the magnetic state, whose order, uneven filling of the orbitals or slight distortion can give a site a gradient or an asymmetry that the structure's symmetry forbids. Where it makes a site's atoms differ, the largest is given. An NQR line leaves out the hyperfine field of that order, which would split it.", "The remaining notes are on the crystal's structure and ground state.", "r²SCAN can give a metal moments that are too large, or that the real one lacks, and can choose the wrong order."], "caution": "Some of these results are doubtful; see the notes after them.", "structure": {"cell": {"a": 5.765, "b": 11.176, "c": 3.283}, "sites": [["Zr", "4g", 0.1269, 0.1512, 0], ["Fe", "4g", 0.1305, 0.4111, 0], ["B", "4h", 0.0255, 0.6932, 0.5], ["B", "4h", 0.1152, 0.5474, 0.5], ["B", "4h", 0.1342, 0.9679, 0.5], ["B", "4h", 0.2131, 0.8138, 0.5]], "relaxed_in": "r²SCAN", "starting_structure": "a calculated one from the Open Quantum Materials Database"}, "values": {"sites": {"Zr": {"Vzz_1e21_V_per_m2": -2.19, "asymmetry": 0.08, "isotope": "91Zr", "quadrupole_coupling_size_MHz": 9.33, "highest_NQR_line_MHz": 2.8}, "Fe": {"Vzz_1e21_V_per_m2": 0.57, "asymmetry": 0.42}, "B1": {"Vzz_1e21_V_per_m2": -0.68, "asymmetry": 0.61, "Vzz_axis": "at 35° to its shortest bond (to B)", "isotope": "11B", "quadrupole_coupling_size_MHz": 0.666, "highest_NQR_line_MHz": 0.353}, "B2": {"Vzz_1e21_V_per_m2": 0.78, "asymmetry": 0.39, "Vzz_axis": "along c", "isotope": "11B", "quadrupole_coupling_size_MHz": 0.77, "highest_NQR_line_MHz": 0.395}, "B3": {"Vzz_1e21_V_per_m2": -0.82, "asymmetry": 0.87, "Vzz_axis": "at 37° to its shortest bond (to B)", "isotope": "11B", "quadrupole_coupling_size_MHz": 0.802, "highest_NQR_line_MHz": 0.449}, "B4": {"Vzz_1e21_V_per_m2": -0.58, "asymmetry": 0.45, "Vzz_axis": "towards a neighbouring B", "isotope": "11B", "quadrupole_coupling_size_MHz": 0.572, "highest_NQR_line_MHz": 0.296}}}, "ground_state": {"method": "r²SCAN", "program": "dft", "energy_above_hull_meV_per_atom": 0, "magnetic_order": "antiferromagnetic"}, "notes_on_the_results": {"notes": ["By Löwdin's projections, B1's p orbital along the axis of Vzz holds 0.90 electrons, and the two across it 0.88 each on average; B2's p orbital along the axis of Vzz holds 0.91 electrons, and the two across it 0.89 each on average; B3's p orbital along the axis of Vzz holds 0.91 electrons, and the two across it 0.87 each on average. These counts move charge from anions to cations, so they compare only between sites with like neighbours, and to about 0.03 electron. In our tests an imbalance of under 0.2 electron followed the gradient poorly.", "At Zr and Fe, a coarser mesh of k-points may change the gradient by up to a quarter, or by 0.04 × 10²¹ V/m² where it is small.", "Where the asymmetry is near 1, Vzz's sign and axis say little."]}, "run_times": {"this_property": ["r²SCAN single point with electric field gradients, 2 runs (48 atoms, spin-polarised): 62 s (120 k-points) and 93 s (252 k-points) on 16 vCPUs (Intel Xeon).", "r²SCAN single point (48 atoms, 216 k-points, spin-polarised): 1.8 min on 16 vCPUs (Intel Xeon).", "Together these used 70 vCPU-minutes."]}}